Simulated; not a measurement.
{"material": "amorphous Si₉₀Zr₁₀ oxide", "family": "silicate glasses and oxynitrides", "design": {"base": "Si", "second": "Zr", "second_percent": 10, "third": null, "third_percent": 0, "fourth": null, "fourth_percent": 0, "nitrogen": 0}, "nominal_atomic_percent": {"O": 66.67, "Si": 30.0, "Zr": 3.33}, "method": "One cell of this glass, which learned potentials quenched from the melt and DFT then relaxed. One cell's values scatter about the glass's. Springs kept the hot anions from pairing. So fast a quench leaves more disorder than a real glass has, and the composition may really crystallise or unmix. VASP then calculated the cells in r²SCAN+rVV10 at one k-point, without spin. A cell counts as relaxed if no force is over 0.15 eV/Å. A learned potential proposes how the ions follow a strain or a field, and directions in which it slides are pinned. That can leave one cell's modulus a fifth too high. The moduli are Voigt's averages, an upper bound. Neighbours are counted within 1.32 times the cation's usual distance to its three nearest anions, and their means are over the cations. The mean bond length averages each kind of bond's median. The formation energy is from the elements' crystals and molecules, whose runs had their own cutoff and k-meshes, with no correction. The electrons' responses are plain r²SCAN's. The spectrum is of independent electrons on a finer mesh, with the empty bands raised by HSE06's shift. Tauc's line is fitted where α is 30,000 to 100,000 per cm, and no gap is given where it ends well below the cells' lowest transitions. The index is at 633 nm, from ε∞ in a finite field, with that spectrum's dispersion.", "check_against_measurements": {"summary": "Against measurements on dense films and bulk glasses of oxides and oxynitrides, this method's mean error, and its root-mean-square error in a change, were: density 1% low and 5% (45 cases); Young's modulus 18% low and 21% (29 cases); index 1% high and 3% (34 cases); dielectric constant κ 3% low and 37% (76 cases); Tauc gap 13% low and 23% (31 cases, and 1 with no value). Over amorphous materials of all sorts, they were 1% high and 2% for 50 bond lengths, and 1% high and 13% for 53 coordination numbers. No formation energy or thermal conductivity was compared.", "properties": {"density": {"bar": "met", "least_change_taken_as_resolved": "12%"}, "Young's modulus": {"bar": "missed, with an error in a change of 21% (23% among films), against a bar of 11% and 64% for predicting no change", "least_change_taken_as_resolved": "26%"}, "refractive index": {"bar": "missed, with an error in a change of 4.1% among films, against a bar of 3.5% and 19% for predicting no change", "least_change_taken_as_resolved": "7%"}, "dielectric constant κ": {"bar": "missed, with an error in a change of 37% (45% among films), against a bar of 15% and 90% for predicting no change", "least_change_taken_as_resolved": "57%"}, "Tauc gap": {"bar": "missed, with an error in a change of 23%, against a bar of 9% and 39% for predicting no change", "least_change_taken_as_resolved": "26%"}, "mean bond length": {"bar": "missed, with an error in a change of 2.7% among films, against a bar of 2% and 22% for predicting no change", "least_change_taken_as_resolved": "4%"}, "mean coordination number": {"bar": "missed, with an error in a change of 13% (15% among films), against a bar of 10% and 69% for predicting no change", "least_change_taken_as_resolved": "17%"}}}, "atoms_in_the_cell": {"O": 66, "Si": 30, "Zr": 3}, "density_g_per_cm3": 2.484, "youngs_modulus_gpa": 70.365, "mean_coordination": 4.152, "mean_bond_length_angstrom": 1.669, "formation_energy_ev_per_atom": -3.034, "bulk_modulus_gpa": 33.97, "shear_modulus_gpa": 30.467, "failures": [], "structure_from_the_learned_potential": {"cubic_cell_side_angstrom": 11.396, "positions_angstrom": {"O": [[8.246, 4.118, 2.34], [1.127, 0.424, 2.407], [8.051, 7.326, 8.084], [3.353, 4.445, 3.864], [4.839, 10.895, 9.332], [11.317, 2.972, 0.181], [10.748, 9.688, 1.579], [5.453, 8.943, 4.914], [10.297, 3.103, 9.215], [10.079, 8.977, 7.272], [8.974, 10.291, 11.07], [7.693, 1.637, 1.777], [2.086, 5.593, 5.721], [0.152, 7.21, 6.165], [5.667, 8.198, 7.439], [4.921, 1.415, 11.189], [3.504, 10.124, 7.132], [0.669, 6.224, 0.921], [5.136, 8.672, 2.425], [1.501, 6.305, 3.302], [1.026, 9.74, 6.736], [10.344, 5.319, 10.591], [6.253, 2.371, 6.801], [5.848, 5.832, 8.674], [2.446, 11.364, 4.726], [3.985, 1.274, 7.573], [7.741, 9.143, 6.187], [1.709, 2.619, 5.288], [11.374, 10.379, 10.481], [2.436, 7.843, 8.011], [6.663, 6.102, 6.234], [7.09, 0.397, 10.219], [10.703, 2.139, 6.848], [10.3, 7.947, 11.083], [10.464, 5.468, 2.737], [4.981, 3.765, 9.988], [1.142, 3.895, 2.299], [3.667, 10.849, 2.386], [3.769, 7.084, 4.208], [5.446, 10.36, 0.457], [10.889, 9.206, 4.624], [6.255, 11.111, 2.879], [8.571, 5.591, 4.452], [5.858, 10.82, 6.835], [8.888, 11.237, 3.229], [0.527, 0.866, 8.566], [3.327, 3.256, 0.574], [8.665, 3.329, 11.3], [6.116, 3.502, 0.873], [1.07, 5.524, 8.029], [8.05, 9.857, 8.694], [4.251, 2.49, 5.278], [9.359, 0.683, 8.93], [1.045, 7.066, 10.027], [8.504, 3.267, 6.295], [10.894, 4.674, 6.2], [7.34, 1.574, 4.461], [11.146, 0.492, 4.921], [1.758, 0.937, 10.945], [4.239, 3.966, 7.529], [2.077, 10.27, 9.165], [6.517, 4.044, 4.702], [3.017, 1.945, 3.036], [9.981, 3.307, 4.239], [3.325, 5.735, 9.327], [6.255, 6.616, 3.716]], "Si": [[6.129, 9.304, 6.312], [10.494, 1.717, 8.45], [2.239, 9.416, 7.816], [4.587, 4.831, 8.874], [11.199, 8.767, 6.121], [4.579, 11.156, 7.77], [6.982, 5.602, 4.749], [4.812, 3.012, 0.01], [10.372, 9.539, 0.043], [6.553, 6.84, 7.65], [10.058, 3.345, 5.874], [5.573, 0.057, 10.666], [7.538, 0.696, 3.093], [2.004, 6.53, 8.876], [3.008, 2.948, 4.356], [5.149, 10.259, 2.05], [10.161, 3.699, 10.738], [7.671, 3.145, 1.186], [8.412, 11.02, 9.741], [11.231, 6.62, 11.009], [2.709, 5.878, 4.259], [1.113, 11.344, 9.895], [4.656, 2.569, 6.828], [9.334, 4.592, 3.423], [0.675, 5.728, 6.487], [0.618, 5.404, 2.296], [8.522, 8.808, 7.579], [5.155, 7.81, 3.797], [2.576, 0.339, 3.17], [7.155, 2.781, 5.516]], "Zr": [[1.613, 2.35, 1.082], [1.177, 0.818, 6.028], [10.749, 10.686, 3.296]]}}, "structure_relaxed_by_dft": {"cubic_cell_side_angstrom": 11.323, "positions_angstrom": {"O": [[8.182, 4.143, 2.303], [1.101, 0.476, 2.394], [8.016, 7.249, 8.055], [3.379, 4.441, 3.785], [4.82, 10.871, 9.241], [11.18, 2.961, 0.22], [10.771, 9.635, 1.575], [5.494, 8.905, 4.863], [10.245, 3.076, 9.143], [10.057, 8.916, 7.318], [8.936, 10.297, 11.071], [7.608, 1.652, 1.793], [2.093, 5.535, 5.666], [0.166, 7.151, 6.154], [5.657, 8.192, 7.412], [4.846, 1.392, 11.18], [3.519, 10.041, 7.043], [0.679, 6.122, 0.862], [5.1, 8.591, 2.381], [1.528, 6.305, 3.244], [1.047, 9.671, 6.686], [10.218, 5.291, 10.502], [6.192, 2.386, 6.816], [5.781, 5.807, 8.641], [2.449, 11.271, 4.675], [3.892, 1.278, 7.482], [7.751, 9.109, 6.185], [1.722, 2.601, 5.207], [11.308, 10.256, 10.358], [2.461, 7.757, 7.947], [6.582, 6.079, 6.197], [7.047, 0.457, 10.168], [10.667, 2.105, 6.786], [10.177, 7.893, 11.055], [10.407, 5.474, 2.733], [4.94, 3.678, 9.891], [1.125, 3.853, 2.351], [3.599, 10.741, 2.293], [3.768, 7.074, 4.232], [5.429, 10.259, 0.411], [10.758, 9.139, 4.633], [6.161, 11.044, 2.85], [8.535, 5.556, 4.464], [5.849, 10.808, 6.755], [8.8, 11.139, 3.195], [0.555, 0.839, 8.496], [3.246, 3.28, 0.55], [8.549, 3.295, 11.199], [6.023, 3.512, 0.889], [1.09, 5.434, 7.982], [7.989, 9.766, 8.721], [4.257, 2.49, 5.213], [9.315, 0.66, 8.862], [0.971, 7.06, 9.918], [8.463, 3.211, 6.268], [10.838, 4.624, 6.122], [7.258, 1.516, 4.475], [11.088, 0.489, 4.899], [1.738, 0.913, 10.885], [4.149, 3.982, 7.466], [2.123, 10.184, 9.101], [6.482, 4.003, 4.678], [3.056, 1.921, 2.971], [9.907, 3.259, 4.173], [3.28, 5.683, 9.357], [6.231, 6.557, 3.668]], "Si": [[6.138, 9.28, 6.271], [10.45, 1.69, 8.382], [2.268, 9.331, 7.747], [4.531, 4.797, 8.837], [11.126, 8.704, 6.118], [4.556, 11.113, 7.68], [6.94, 5.561, 4.728], [4.736, 2.998, 0.02], [10.317, 9.486, 0.059], [6.505, 6.805, 7.622], [10.005, 3.293, 5.808], [5.533, 0.077, 10.594], [7.451, 0.682, 3.084], [1.982, 6.474, 8.835], [3.021, 2.943, 4.275], [5.096, 10.172, 1.995], [10.046, 3.674, 10.657], [7.579, 3.149, 1.18], [8.359, 10.972, 9.718], [11.118, 6.577, 10.926], [2.721, 5.858, 4.216], [1.129, 11.238, 9.819], [4.594, 2.587, 6.778], [9.276, 4.58, 3.394], [0.69, 5.664, 6.444], [0.627, 5.373, 2.279], [8.494, 8.744, 7.593], [5.151, 7.765, 3.77], [2.568, 0.329, 3.121], [7.096, 2.74, 5.512]], "Zr": [[1.563, 2.326, 1.085], [1.21, 0.816, 6.001], [10.666, 10.615, 3.298]]}}, "run_times": ["melt and quench on the learned potential PET-MAD-S 1.6 (with VASP's single points, to correct its pressure), 6 runs (99 to 102 atoms): 3,942 to 9,111 s each on 4 vCPUs (AMD EPYC, Intel Xeon).", "r²SCAN+rVV10 relaxation in VASP, 6 runs (99 to 102 atoms): 442 to 699 s each on 16 vCPUs (AMD EPYC).", "r²SCAN response to a field in VASP, 4 runs (99 to 102 atoms): 837 to 3,121 s each on 16 vCPUs (AMD EPYC, Intel Xeon).", "r²SCAN response to a field in VASP (again, by damped steps, as the Born charges had missed their sum rule), 3 runs (99 to 102 atoms): 1,271 to 3,292 s each on 16 vCPUs (AMD EPYC, Intel Xeon).", "r²SCAN+rVV10 force constants in VASP, 4 runs (99 to 102 atoms): 441 to 1,039 s each on 16 vCPUs (AMD EPYC, Intel Xeon).", "r²SCAN+rVV10 elastic constants in VASP, 5 runs (99 to 102 atoms): 567 to 1,328 s each on 16 vCPUs (AMD EPYC, Intel Xeon).", "HSE06 levels in VASP, 4 runs (99 to 102 atoms): 142 to 227 s each on 16 vCPUs (AMD EPYC, Intel Xeon).", "r²SCAN optical spectrum in VASP, 4 runs (99 to 102 atoms): 474 to 664 s each on 16 vCPUs (AMD EPYC, Intel Xeon).", "r²SCAN+rVV10 elastic constants in VASP, with no result: 764 s on 16 vCPUs (AMD EPYC)."]}